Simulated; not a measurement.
{"formula": "Zr5TaC6", "space_group": "C2/m", "property": "optical response and colour of a metal", "method": {"name": "r²SCAN", "program": "dft", "known_error": "In our tests on 21 metals, its reflectance near 633 nm missed the measured one by 4 percentage points in the median, but by 19 to 28 in copper, TiN and AuAl₂, and in an earlier test by 38 in VN."}, "notes": ["The spectrum is that of independent particles, without local fields or spin–orbit coupling. The free electrons' damping isn't calculated, but taken as 0.1 eV. The transitions between bands are smeared by 0.1 eV, and their lifetimes, which would smooth peaks and dips, are left out.", "A reflectance is a flat surface's at normal incidence, and the colour is that of its mirror reflection in daylight. They and ε are means over polarisations. The film is free-standing and has that mean ε, and the sunlight is AM1.5G. The sphere is far smaller than the wavelength, and a value for a range is a mean over photon energy.", "The lowest plasmon is taken as the first energy at which ε₁ rises through zero with an ε₂ under 2, or under 5 if that zero is sharp. The strongest peak of energy loss can lie far higher. Over 8 eV ε₁ often grazes zero, so the plasmon can be many eV wide, and another zero could have counted. Its energy hasn't been tested against measurement."], "structure": {"cell": {"a": 5.712, "b": 9.893, "c": 5.713, "beta": 109.48}, "sites": [["Zr", "2a", 0, 0, 0], ["Zr", "4g", 0, 0.3331, 0], ["Zr", "4h", 0, 0.1663, 0.5], ["Ta", "2d", 0, 0.5, 0.5], ["C", "4i", 0.2567, 0, 0.745], ["C", "8j", 0.2439, 0.3374, 0.7443]], "relaxed_in": "r²SCAN", "starting_structure": "a calculated one from the Alexandria database"}, "values": {"unscreened_plasma_energy_of_free_electrons_eV": 4.46, "least_unscreened_plasma_energy_over_polarisations_eV": 4.36, "polarisation_of_plasmon_and_onset": "none, as they are those of the mean ε", "lowest_plasmon_eV": 16.48, "interband_onset_eV": null, "reflectance_percent": {"450 nm": 40, "550 nm": 40, "633 nm": 42, "650 nm": 42}, "permittivity_at_633_nm": {"ε1": 6.9, "ε2": 14}, "interband_ε2": {"0.5 eV": 5.6, "0.75 eV": 9.8, "1 eV": 8.1, "1.25 eV": 9.0, "1.5 eV": 12, "2 eV": 13, "3 eV": 12, "5 eV": 11}, "colour_CIELAB": {"L*": 70, "a*": 2, "b*": 1, "C*": 2}, "sunlight_absorbed_by_an_opaque_piece_percent": 55, "daylight_through_a_10_nm_film_percent": 33, "width_of_hyperbolic_range_eV": 0.0, "absorption_of_a_small_sphere_in_water_um2_per_um3": {"400 to 700 nm": 13, "700 to 1350 nm": 7.7}, "mean_interband_ε2_from_800_to_2500_nm": 9.0}, "ground_state": {"method": "r²SCAN", "program": "dft", "energy_above_hull_meV_per_atom": 0, "magnetic_order": "none"}, "notes_on_the_results": {"notes": ["The free electrons' plasma energy is 4.46 eV (4.6 at 11° from a, 4.5 at 31° from c and 4.4 along b). The mean ε₁ first rises through zero at 1.06 eV, but with an ε₂ of 9.7 that is too damped to count as a plasmon. The lowest zero that is sharp, or has little loss, is the plasmon at 16.48 eV.", "Up to 8 eV, the mean ε₂ of the transitions between bands has a local peak of 14 at 1.8 eV. It is already over 1 at 0.3 eV, the lowest energy that is looked at, so no onset is given. A clear window, in which it stays under 1 just above the plasmon, is looked for only where the plasmon lies under 5 eV.", "Between 0.5 and 5 eV, a small sphere of it in water absorbs with its most prominent peak at 1.02 eV, where its cross-section for each volume is 11 μm² per μm³ and ε is −1.8 + 9.9i for the polarisation that absorbs most. By 5 eV that cross-section has risen further, to 44. The sphere's plasmon needs ε₁ near −3.5 and a small ε₂.", "From 7.81 eV to 7.98 eV, ε₁ is negative for one polarisation and positive for another. But to count as hyperbolic it has to be larger in size than ε₂ in both, and no such range is 0.05 eV wide. Within that stretch it comes nearest at 7.90 eV, where ε is −0.22 + 6.9i along b and 0.23 + 6.8i at 29° from c."]}, "run_times": {"this_property": ["r²SCAN single point with independent-particle optics (12 atoms, 448 k-points, 79 empty bands): 6.3 min on 16 vCPUs (AMD EPYC)."]}}